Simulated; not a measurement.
{"material": "Pd₅B₂ on 6H-SiC(0001)", "family": "contacts to silicon carbide", "design": {"semiconductor": "6H-SiC", "face": "(0001)", "contact": "Pd5B2"}, "name": "Pd₅B₂ on 6H-SiC(0001)", "semiconductor": "6H-SiC", "semiconductor_face": "(0001)", "contact": "Pd5B2", "contact_structure": "relaxed from COD 1525620", "contact_space_group": "C2/c", "spin": "none, so any magnetic order is left out", "terminating_element": null, "segregated_element": null, "method": "Periodic cells of alternating semiconductor and contact, each with two interfaces and its own orientation of the contact, which takes the strain. The learned potential PET-MAD chose each cell's endings and arrangement. Our DFT code then relaxed all but the semiconductor's middle in r²SCAN (PAW, 480 eV). A barrier joins r²SCAN's Fermi level to the bulk's HSE06 band edges through the electrostatic potential in that middle, with spin–orbit coupling in the valence edge. It is the named face's, and the interface energy is the mean of that face's and the opposite one's. The interface energy is against the bulk semiconductor and the strained contact, whose strain energy is the learned potential's, at the chemical potentials given, which are in the middle of any range that is left free, and against the pure element for any added atoms. That with no reservoir has each cell at the potentials that favour it least, of those that the two crystals allow. A relaxation has settled once its forces are under 0.12 eV/Å and the next step promises under 0.03 eV, or once they are under 0.35 eV/Å and two steps have gained under 0.03 eV.", "check_against_measurements": {"summary": "This method failed its comparison with measurements on such contacts. Against 8 published barriers of cleanly laid or reacted contacts on bare 6H-SiC, it was 0.39 eV off (root mean square), and 0.18 eV too high on average. Seven more, on oxygen-covered 3C-SiC, were 0.71 eV too low. Over all 15, the difference between two contacts was 0.51 eV off, which is worse than the 0.41 eV of predicting none, and had the right sign in only 12 of 23 pairs that differ by 0.2 eV or more. Most compounds, and interface energies, are unchecked. The calculated gaps are 0.11 to 0.14 eV under the measured ones in Hara's thesis (Kyoto University). So these values are this method's, and aren't known to be a real contact's.", "properties": {}}, "notes": ["on this polar face the barrier is rough, as the potential's slope in the semiconductor's middle is followed in a straight line to the face", "every interface is clean and at 0 K; the search lets the outer 3 to 4 Å of each crystal mix, which for a reactive metal can take up most or all of the contact, as that may be only 11 Å thick", "the search is short and can miss the lowest arrangement, and the barriers have no image lowering or band bending", "the k-mesh is shifted to leave out the zone's centre, so states at a band's very edge aren't sampled; a negative barrier means that the Fermi level lies in the band, and its size is rough", "VASP supplied the band edges' small steps from the k-mesh to the true extrema, and the spin–orbit shift", "the search could add or remove outer atoms, so the element that meets the contact needn't be the one that usually ends this face"], "caution": "Some of these results are doubtful; see the notes after them.", "electron_barrier_eV": 1.14, "hole_barrier_eV": 1.77, "hse06_band_gap_eV": 2.91, "interface_energy_J_per_m2": 1.25, "interface_energy_with_no_reservoir_J_per_m2": 1.9, "values_are": "means over the cells", "cells_without_a_result": 0, "barrier_standard_error_eV": 0.19, "barrier_standard_error_is": "from the 0.27 eV by which such a contact's cells usually scatter", "chemical_potentials_against_the_elements_eV": {"Si": -0.36, "C": -0.36, "Pd": -0.19, "B": -0.47}, "cells": [{"contact_face": "(110)", "contact_strains_percent": [1.1, -2.9], "area_angstrom2": 73.8, "formula": "C72B16Pd52Si83", "electron_barrier_eV": 1.16, "hole_barrier_eV": 1.75, "interface_energy_J_per_m2": 1.31, "rough_electron_barrier_at_the_opposite_face_eV": 0.97, "k_mesh": [4, 4, 1], "largest_force_eV_per_angstrom": 0.103, "relaxation_settled": true, "thickest_mixed_layer_angstrom": 2.2, "contact_atoms": 68, "contact_atoms_over_3.6_angstrom_from_the_semiconductors": 30, "structure_from_the_learned_potential": {"lattice_angstrom": [[-1.538, 7.993, 0.0], [-9.23, 0.0, 0.0], [2.247, 0.915, 34.784]], "species": ["B", "B", "Pd", "Pd", "Pd", "Pd", "Pd", "B", "B", "Pd", "Si", "Pd", "Pd", "Pd", "Pd", "Pd", "Pd", "Pd", "Pd", "Pd", "Pd", "Si", "Si", "Si", "Si", "Si", "Si", "Si", "Si", "Si", "C", "C", "C", "C", "C", "C", "C", "C", "C", "Si", "Si", "Si", "Si", "Si", "Si", "Si", "Si", "Si", "C", "C", "C", "C", "C", "C", "C", "C", "C", "Si", "Si", "Si", "Si", "Si", "Si", "Si", "Si", "Si", "C", "C", "C", "C", "C", "C", "C", "C", "C", "Si", "Si", "Si", "Si", "Si", "Si", "Si", "Si", "Si", "C", "C", "C", "C", "C", "C", "C", "C", "C", "Si", "Si", "Si", "Si", "Si", "Si", "Si", "Si", "Si", "C", "C", "C", "C", "C", "C", "C", "C", "C", "Si", "Si", "Si", "Si", "Si", "Si", "Si", "Si", "Si", "C", "C", "C", "C", "C", "C", "C", "C", "C", "Si", "Si", "Si", "Si", "Si", "Si", "Si", "Si", "Si", "C", "C", "C", "C", "C", "C", "C", "C", "C", "Si", "Si", "Si", "Si", "Si", "Si", "Si", "Si", "Si", "C", "C", "C", "C", "C", "C", "C", "C", "C", "Si", "Si", "Si", "Si", "Si", "Si", "Si", "Si", "Si", "Pd", "Pd", "Pd", "Pd", "Pd", "Pd", "Pd", "Pd", "Si", "Pd", "B", "Pd", "B", "Pd", "Pd", "Pd", "Pd", "B", "Pd", "Pd", "B", "Pd", "Pd", "B", "B", "Pd", "Pd", "Pd", "Pd", "Pd", "Pd", "B", "B", "Pd", "Pd", "Pd", "Pd", "B", "B", "Pd", "Pd", "Pd", "Pd", "Pd", "Pd", "B", "B", "Pd", "Pd"], "cartesian_positions_angstrom": [[-5.245, 5.003, -14.312], [-9.228, 0.932, -14.22], [-5.108, 7.116, -14.07], [-9.154, 3.216, -13.984], [-3.91, 3.162, -13.765], [-9.323, 7.292, -13.667], [-1.859, 5.111, -13.408], [-9.078, 5.296, -12.944], [-3.294, 1.199, -12.98], [-5.474, 0.806, -13.131], [-6.999, 2.604, -12.952], [-2.607, 8.098, -12.656], [-5.859, 4.561, -12.429], [-1.947, 2.649, -11.682], [-7.664, 6.309, -11.59], [-8.727, 3.748, -11.254], [-4.976, 7.736, -11.27], [-7.844, 1.068, -11.245], [-3.504, 5.223, -11.144], [-4.578, 2.422, -11.071], [-10.343, 6.371, -11.089], [-1.53, 4.385, -9.917], [-3.029, 7.277, -9.861], [-9.564, 1.739, -9.826], [-7.288, 4.702, -9.72], [-2.839, 1.522, -9.743], [-6.078, 1.434, -9.663], [-4.994, 4.299, -9.698], [-8.873, 7.314, -9.653], [-6.454, 7.227, -9.594], [-1.545, 4.427, -7.977], [-3.07, 7.099, -7.934], [-9.247, 1.8, -7.928], [-7.683, 4.483, -7.868], [-3.071, 1.747, -7.878], [-6.166, 1.767, -7.817], [-4.636, 4.418, -7.848], [-9.208, 7.13, -7.823], [-6.146, 7.101, -7.755], [-3.078, 5.32, -7.31], [-9.241, 5.33, -7.276], [-7.708, 2.684, -7.278], [-9.238, 0.016, -7.271], [-4.612, 2.645, -7.233], [-1.542, 2.67, -7.266], [-4.59, 7.975, -7.22], [-6.149, 5.325, -7.171], [-6.147, 0.007, -7.136], [-7.693, 7.995, -5.285], [-7.702, 2.67, -5.369], [-9.242, 5.328, -5.371], [-4.604, 7.988, -5.337], [-4.609, 2.656, -5.344], [-6.152, 5.323, -5.306], [-0.004, 0.007, -5.369], [-1.542, 2.671, -5.368], [-3.073, 5.328, -5.389], [-9.242, 7.103, -4.714], [-9.234, 1.781, -4.726], [-1.543, 4.443, -4.727], [-6.146, 7.104, -4.696], [-6.159, 1.786, -4.709], [-7.702, 4.44, -4.716], [-3.068, 7.1, -4.723], [-3.071, 1.774, -4.716], [-4.605, 4.437, -4.717], [-9.23, 7.105, -2.831], [-9.23, 1.776, -2.831], [-1.538, 4.441, -2.831], [-6.153, 7.105, -2.831], [-6.153, 1.776, -2.831], [-7.692, 4.441, -2.831], [-3.077, 7.105, -2.831], [-3.077, 1.776, -2.831], [-4.615, 4.441, -2.831], [-1.538, 6.217, -2.204], [-1.538, 0.888, -2.204], [-3.077, 3.553, -2.204], [-7.692, 6.217, -2.204], [-7.692, 0.888, -2.204], [-9.23, 3.553, -2.204], [-4.615, 6.217, -2.204], [-4.615, 0.888, -2.204], [-6.153, 3.553, -2.204], [-1.538, 6.217, -0.317], [-1.538, 0.888, -0.317], [-3.077, 3.553, -0.317], [-7.692, 6.217, -0.317], [-7.692, 0.888, -0.317], [-9.23, 3.553, -0.317], [-4.615, 6.217, -0.317], [-4.615, 0.888, -0.317], [-6.153, 3.553, -0.317], [-7.692, 7.993, 0.314], [-7.692, 2.664, 0.314], [-9.23, 5.329, 0.314], [-4.615, 7.993, 0.314], [-4.615, 2.664, 0.314], [-6.153, 5.329, 0.314], [0.0, 0.0, 0.314], [-1.538, 2.664, 0.314], [-3.077, 5.329, 0.314], [-7.692, 7.993, 2.206], [-7.692, 2.664, 2.206], [-9.23, 5.329, 2.206], [-4.615, 7.993, 2.206], [-4.615, 2.664, 2.206], [-6.153, 5.329, 2.206], [0.0, 0.0, 2.206], [-1.538, 2.664, 2.206], [-3.077, 5.329, 2.206], [-1.538, 6.217, 2.831], [-1.538, 0.888, 2.831], [-3.077, 3.553, 2.831], [-7.692, 6.217, 2.831], [-7.692, 0.888, 2.831], [-9.23, 3.553, 2.831], [-4.615, 6.217, 2.831], [-4.615, 0.888, 2.831], [-6.153, 3.553, 2.831], [-1.537, 6.216, 4.723], [-1.538, 0.884, 4.722], [-3.072, 3.553, 4.726], [-7.692, 6.219, 4.716], [-7.691, 0.89, 4.724], [-9.235, 3.555, 4.722], [-4.615, 6.212, 4.721], [-4.614, 0.892, 4.72], [-6.153, 3.556, 4.725], [-9.229, 7.103, 5.344], [-9.233, 1.779, 5.342], [-1.539, 4.444, 5.361], [-6.154, 7.107, 5.335], [-6.151, 1.78, 5.347], [-7.698, 4.445, 5.341], [-3.077, 7.097, 5.343], [-3.074, 1.778, 5.346], [-4.609, 4.437, 5.354], [-6.156, 7.107, 7.221], [-7.706, 4.45, 7.227], [-9.234, 7.102, 7.238], [-9.238, 1.784, 7.234], [-6.151, 1.783, 7.243], [-3.076, 7.093, 7.238], [-3.067, 1.778, 7.242], [-4.605, 4.433, 7.257], [-1.54, 4.45, 7.271], [-6.161, 5.324, 7.836], [-7.697, 7.993, 7.847], [-7.698, 2.678, 7.845], [-10.774, 7.996, 7.833], [-4.612, 7.989, 7.835], [-4.602, 2.652, 7.879], [-1.54, 2.676, 7.882], [-3.075, 5.329, 7.909], [-9.23, 5.333, 7.902], [-6.169, 5.318, 9.707], [-7.701, 2.69, 9.736], [-6.164, -0.001, 9.752], [-10.789, 8.007, 9.713], [-4.623, 7.974, 9.726], [-4.589, 2.628, 9.816], [-1.549, 2.688, 9.804], [-9.231, 5.339, 9.836], [-3.087, 5.33, 9.877], [-6.178, 1.778, 10.361], [-6.163, 7.083, 10.343], [-9.21, 1.789, 10.369], [-4.653, 4.43, 10.387], [-3.097, 7.131, 10.433], [-9.246, 7.127, 10.39], [-3.045, 1.724, 10.446], [-7.668, 4.442, 10.49], [-1.521, 4.466, 10.574], [-1.52, 7.908, 12.085], [-1.065, 2.599, 12.38], [-5.666, 4.016, 12.39], [-7.092, 1.744, 12.474], [-6.468, 6.747, 12.613], [-2.787, 0.474, 12.551], [-8.31, 4.505, 12.829], [-1.941, 5.183, 12.958], [-5.082, 1.027, 13.269], [-3.632, 2.826, 13.858], [-1.482, 1.428, 14.083], [-8.978, 6.995, 13.948], [-6.726, 5.22, 14.147], [-4.639, 5.45, 14.419], [-8.635, 1.454, 14.555], [-2.642, 7.315, 14.614], [-6.39, 3.24, 14.903], [-1.047, 5.678, 14.944], [-1.074, 3.444, 15.157], [-6.419, 7.415, 15.263], [-4.841, 1.643, 15.358], [-2.721, 1.115, 15.835], [-8.126, 5.104, 15.782], [-8.164, 2.885, 16.107], [-4.192, 6.847, 16.017], [-6.634, 1.096, 16.447], [-2.708, 5.166, 16.35], [-9.886, 6.979, 16.685], [-4.424, 2.97, 16.893], [-0.278, 1.512, 17.142], [-5.589, 5.514, 17.063], [-2.31, 3.058, 17.006], [-7.789, 7.03, 17.002], [-3.501, 7.336, 17.986], [-7.199, 3.27, 18.016], [-0.644, 4.109, 17.86], [-4.591, 0.178, 18.006], [-0.261, 0.4, 18.879], [-5.739, 4.591, 18.934], [-2.412, 1.992, 18.886], [-7.713, 5.909, 18.784], [-3.598, 4.589, 19.0], [-7.386, 0.464, 19.039], [-5.139, 2.44, 19.656], [-1.356, 6.272, 19.291], [-3.754, 0.591, 19.88], [-9.177, 4.604, 19.803], [-9.05, 2.41, 20.048], [-5.239, 6.403, 20.271]]}, "structure_relaxed_in_r2scan": {"lattice_angstrom": [[-1.538, 7.993, 0.0], [-9.23, 0.0, 0.0], [2.043, 0.971, 34.802]], "species": ["B", "B", "Pd", "Pd", "Pd", "Pd", "Pd", "B", "B", "Pd", "Si", "Pd", "Pd", "Pd", "Pd", "Pd", "Pd", "Pd", "Pd", "Pd", "Pd", "Si", "Si", "Si", "Si", "Si", "Si", "Si", "Si", "Si", "C", "C", "C", "C", "C", "C", "C", "C", "C", "Si", "Si", "Si", "Si", "Si", "Si", "Si", "Si", "Si", "C", "C", "C", "C", "C", "C", "C", "C", "C", "Si", "Si", "Si", "Si", "Si", "Si", "Si", "Si", "Si", "C", "C", "C", "C", "C", "C", "C", "C", "C", "Si", "Si", "Si", "Si", "Si", "Si", "Si", "Si", "Si", "C", "C", "C", "C", "C", "C", "C", "C", "C", "Si", "Si", "Si", "Si", "Si", "Si", "Si", "Si", "Si", "C", "C", "C", "C", "C", "C", "C", "C", "C", "Si", "Si", "Si", "Si", "Si", "Si", "Si", "Si", "Si", "C", "C", "C", "C", "C", "C", "C", "C", "C", "Si", "Si", "Si", "Si", "Si", "Si", "Si", "Si", "Si", "C", "C", "C", "C", "C", "C", "C", "C", "C", "Si", "Si", "Si", "Si", "Si", "Si", "Si", "Si", "Si", "C", "C", "C", "C", "C", "C", "C", "C", "C", "Si", "Si", "Si", "Si", "Si", "Si", "Si", "Si", "Si", "Pd", "Pd", "Pd", "Pd", "Pd", "Pd", "Pd", "Pd", "Si", "Pd", "B", "Pd", "B", "Pd", "Pd", "Pd", "Pd", "B", "Pd", "Pd", "B", "Pd", "Pd", "B", "B", "Pd", "Pd", "Pd", "Pd", "Pd", "Pd", "B", "B", "Pd", "Pd", "Pd", "Pd", "B", "B", "Pd", "Pd", "Pd", "Pd", "Pd", "Pd", "B", "B", "Pd", "Pd"], "cartesian_positions_angstrom": [[-5.242, 5.186, -14.72], [-9.014, 0.814, -14.256], [-4.748, 7.161, -14.124], [-8.73, 3.03, -13.954], [-3.757, 2.888, -13.715], [-9.242, 7.11, -13.638], [-1.606, 4.663, -13.281], [-8.833, 5.136, -12.962], [-3.018, 1.05, -13.041], [-5.298, 0.567, -13.126], [-6.423, 2.673, -13.289], [-2.35, 8.363, -12.544], [-5.542, 4.853, -12.729], [-2.115, 2.535, -11.291], [-7.569, 6.205, -11.397], [-8.935, 3.766, -11.209], [-4.757, 7.714, -11.281], [-7.58, 1.286, -11.344], [-3.434, 5.22, -11.114], [-4.936, 2.667, -11.184], [-10.286, 6.333, -11.151], [-1.573, 4.41, -9.854], [-2.865, 7.304, -9.85], [-9.47, 1.6, -9.902], [-7.359, 4.538, -9.711], [-3.461, 1.517, -9.714], [-6.022, 1.448, -9.582], [-5.013, 4.442, -9.68], [-8.879, 7.416, -9.735], [-6.346, 7.297, -9.617], [-1.559, 4.437, -7.957], [-3.065, 7.113, -7.929], [-9.265, 1.784, -7.957], [-7.695, 4.472, -7.86], [-3.134, 1.751, -7.876], [-6.184, 1.781, -7.77], [-4.649, 4.437, -7.836], [-9.196, 7.146, -7.876], [-6.158, 7.092, -7.766], [-3.087, 5.336, -7.301], [-9.249, 5.345, -7.293], [-7.741, 2.678, -7.267], [-9.233, 0.018, -7.275], [-4.641, 2.669, -7.197], [-1.564, 2.658, -7.306], [-4.603, 7.976, -7.226], [-6.166, 5.327, -7.169], [-6.153, 0.004, -7.138], [-7.697, 7.994, -5.285], [-7.715, 2.672, -5.358], [-9.248, 5.337, -5.377], [-4.608, 7.991, -5.337], [-4.621, 2.666, -5.321], [-6.162, 5.326, -5.303], [-0.002, 0.007, -5.366], [-1.552, 2.667, -5.385], [-3.082, 5.332, -5.379], [-9.244, 7.104, -4.716], [-9.244, 1.781, -4.731], [-1.548, 4.443, -4.739], [-6.15, 7.105, -4.699], [-6.17, 1.787, -4.708], [-7.712, 4.443, -4.72], [-3.072, 7.102, -4.726], [-3.076, 1.776, -4.719], [-4.613, 4.445, -4.712], [-9.23, 7.105, -2.831], [-9.23, 1.776, -2.831], [-1.538, 4.441, -2.831], [-6.153, 7.105, -2.831], [-6.153, 1.776, -2.831], [-7.692, 4.441, -2.831], [-3.077, 7.105, -2.831], [-3.077, 1.776, -2.831], [-4.615, 4.441, -2.831], [-1.538, 6.217, -2.204], [-1.538, 0.888, -2.204], [-3.077, 3.553, -2.204], [-7.692, 6.217, -2.204], [-7.692, 0.888, -2.204], [-9.23, 3.553, -2.204], [-4.615, 6.217, -2.204], [-4.615, 0.888, -2.204], [-6.153, 3.553, -2.204], [-1.538, 6.217, -0.317], [-1.538, 0.888, -0.317], [-3.077, 3.553, -0.317], [-7.692, 6.217, -0.317], [-7.692, 0.888, -0.317], [-9.23, 3.553, -0.317], [-4.615, 6.217, -0.317], [-4.615, 0.888, -0.317], [-6.153, 3.553, -0.317], [-7.692, 7.993, 0.314], [-7.692, 2.664, 0.314], [-9.23, 5.329, 0.314], [-4.615, 7.993, 0.314], [-4.615, 2.664, 0.314], [-6.153, 5.329, 0.314], [0.0, 0.0, 0.314], [-1.538, 2.664, 0.314], [-3.077, 5.329, 0.314], [-7.692, 7.993, 2.206], [-7.692, 2.664, 2.206], [-9.23, 5.329, 2.206], [-4.615, 7.993, 2.206], [-4.615, 2.664, 2.206], [-6.153, 5.329, 2.206], [0.0, 0.0, 2.206], [-1.538, 2.664, 2.206], [-3.077, 5.329, 2.206], [-1.538, 6.217, 2.831], [-1.538, 0.888, 2.831], [-3.077, 3.553, 2.831], [-7.692, 6.217, 2.831], [-7.692, 0.888, 2.831], [-9.23, 3.553, 2.831], [-4.615, 6.217, 2.831], [-4.615, 0.888, 2.831], [-6.153, 3.553, 2.831], [-1.536, 6.221, 4.718], [-1.538, 0.889, 4.72], [-3.073, 3.561, 4.72], [-7.694, 6.223, 4.712], [-7.691, 0.895, 4.722], [-9.234, 3.559, 4.719], [-4.615, 6.218, 4.718], [-4.613, 0.897, 4.715], [-6.152, 3.56, 4.722], [-9.229, 7.11, 5.346], [-9.233, 1.784, 5.346], [-1.539, 4.451, 5.36], [-6.156, 7.113, 5.335], [-6.15, 1.786, 5.349], [-7.697, 4.45, 5.342], [-3.076, 7.102, 5.343], [-3.074, 1.787, 5.344], [-4.609, 4.444, 5.356], [-6.158, 7.118, 7.21], [-7.703, 4.458, 7.221], [-9.233, 7.114, 7.234], [-9.234, 1.793, 7.236], [-6.148, 1.791, 7.24], [-3.074, 7.102, 7.231], [-3.069, 1.793, 7.23], [-4.606, 4.444, 7.253], [-1.538, 4.462, 7.263], [-6.161, 5.338, 7.839], [-7.694, 8.004, 7.859], [-7.691, 2.69, 7.854], [-10.774, 8.005, 7.84], [-4.614, 8.004, 7.825], [-4.604, 2.664, 7.889], [-1.539, 2.689, 7.879], [-3.076, 5.339, 7.914], [-9.226, 5.346, 7.903], [-6.168, 5.342, 9.701], [-7.691, 2.712, 9.739], [-6.159, 0.018, 9.752], [-10.79, 8.024, 9.723], [-4.627, 8.001, 9.693], [-4.592, 2.648, 9.816], [-1.546, 2.71, 9.784], [-9.224, 5.36, 9.821], [-3.086, 5.347, 9.871], [-6.179, 1.791, 10.395], [-6.156, 7.109, 10.36], [-9.208, 1.815, 10.352], [-4.662, 4.455, 10.402], [-3.119, 7.147, 10.406], [-9.235, 7.143, 10.384], [-3.038, 1.744, 10.434], [-7.667, 4.469, 10.498], [-1.512, 4.484, 10.564], [-1.502, 7.897, 12.081], [-1.101, 2.552, 12.363], [-5.609, 3.888, 12.41], [-7.087, 1.669, 12.528], [-6.344, 6.583, 12.616], [-2.746, 0.382, 12.499], [-8.277, 4.418, 12.845], [-1.892, 5.13, 12.977], [-5.072, 0.848, 13.171], [-3.625, 2.673, 13.858], [-1.536, 1.377, 14.056], [-8.978, 6.942, 13.913], [-6.716, 5.158, 14.159], [-4.6, 5.345, 14.405], [-8.674, 1.361, 14.544], [-2.644, 7.217, 14.577], [-6.403, 3.201, 14.926], [-1.025, 5.628, 14.973], [-1.076, 3.364, 15.139], [-6.416, 7.3, 15.251], [-4.837, 1.524, 15.29], [-2.706, 0.988, 15.848], [-8.164, 5.08, 15.78], [-8.22, 2.868, 16.059], [-4.193, 6.755, 16.025], [-6.636, 0.991, 16.371], [-2.72, 5.074, 16.337], [-9.936, 6.906, 16.753], [-4.411, 2.841, 16.856], [-0.272, 1.468, 17.121], [-5.564, 5.373, 17.02], [-2.308, 2.971, 17.007], [-7.815, 6.97, 17.052], [-3.416, 7.209, 18.041], [-7.197, 3.161, 17.952], [-0.658, 4.071, 17.843], [-4.555, 0.046, 17.944], [-0.163, 0.318, 18.798], [-5.799, 4.513, 18.895], [-2.414, 1.906, 18.868], [-7.72, 5.78, 18.79], [-3.639, 4.455, 19.045], [-7.33, 0.401, 18.981], [-5.136, 2.239, 19.577], [-1.273, 6.185, 19.44], [-3.827, 0.535, 19.87], [-9.218, 4.507, 19.796], [-8.972, 2.396, 19.982], [-5.351, 6.387, 20.182]]}}, {"contact_face": "(110)", "contact_strains_percent": [3.8, -5.4], "area_angstrom2": 73.8, "formula": "C81B20Pd61Si91", "electron_barrier_eV": 1.11, "hole_barrier_eV": 1.79, "interface_energy_J_per_m2": 1.2, "rough_electron_barrier_at_the_opposite_face_eV": 1.26, "k_mesh": [6, 2, 1], "largest_force_eV_per_angstrom": 0.119, "relaxation_settled": true, "thickest_mixed_layer_angstrom": 1.5, "contact_atoms": 81, "contact_atoms_over_3.6_angstrom_from_the_semiconductors": 50, "structure_from_the_learned_potential": {"lattice_angstrom": [[0.0, 5.329, 0.0], [-13.845, -2.664, 0.0], [-4.898, -0.353, 39.097]], "species": ["Pd", "Pd", "Pd", "Pd", "B", "Pd", "Pd", "B", "Pd", "Pd", "B", "B", "Pd", "Si", "Pd", "Pd", "Pd", "Pd", "Pd", "Pd", "Pd", "Pd", "Si", "Si", "Si", "Si", "Si", "Si", "Si", "Si", "C", "C", "C", "C", "C", "C", "C", "C", "C", "Si", "Si", "Si", "Si", "Si", "Si", "Si", "Si", "Si", "C", "C", "C", "C", "C", "C", "C", "C", "C", "Si", "Si", "Si", "Si", "Si", "Si", "Si", "Si", "Si", "C", "C", "C", "C", "C", "C", "C", "C", "C", "Si", "Si", "Si", "Si", "Si", "Si", "Si", "Si", "Si", "C", "C", "C", "C", "C", "C", "C", "C", "C", "Si", "Si", "Si", "Si", "Si", "Si", "Si", "Si", "Si", "C", "C", "C", "C", "C", "C", "C", "C", "C", "Si", "Si", "Si", "Si", "Si", "Si", "Si", "Si", "Si", "C", "C", "C", "C", "C", "C", "C", "C", "C", "Si", "Si", "Si", "Si", "Si", "Si", "Si", "Si", "Si", "C", "C", "C", "C", "C", "C", "C", "C", "C", "Si", "Si", "Si", "Si", "Si", "Si", "Si", "Si", "Si", "C", "C", "C", "C", "C", "C", "C", "C", "C", "Si", "Si", "Si", "Si", "Si", "Si", "Si", "Si", "Si", "C", "C", "C", "C", "C", "C", "C", "C", "C", "Si", "Si", "Si", "Si", "Si", "Si", "Si", "Si", "Si", "Pd", "Pd", "Pd", "Pd", "Si", "Pd", "Pd", "Pd", "Pd", "Pd", "Pd", "B", "B", "Pd", "Pd", "Pd", "B", "Pd", "B", "Pd", "Pd", "Pd", "Pd", "B", "B", "Pd", "Pd", "Pd", "Pd", "Pd", "Pd", "B", "B", "Pd", "Pd", "Pd", "Pd", "B", "B", "Pd", "Pd", "Pd", "Pd", "Pd", "Pd", "B", "B", "Pd", "Pd", "Pd", "Pd", "B", "B", "Pd", "Pd", "Pd", "Pd", "Pd", "Pd", "B", "B"], "cartesian_positions_angstrom": [[-5.825, -0.694, -16.61], [-0.918, 4.748, -16.254], [-12.244, -1.698, -16.322], [-8.711, 3.508, -16.253], [-4.267, 0.302, -15.664], [-7.756, 0.957, -15.879], [-0.92, 2.086, -15.538], [-6.73, 2.932, -15.709], [-10.503, 1.37, -15.723], [-3.379, 3.715, -15.636], [-12.691, 1.742, -15.542], [-10.466, -0.73, -15.595], [-5.151, 1.962, -14.754], [-1.743, 3.61, -13.977], [-12.163, 0.278, -13.925], [-2.914, 0.465, -13.835], [-13.834, 2.517, -13.714], [-10.998, -2.232, -13.749], [-7.709, 2.697, -13.718], [-9.096, -0.053, -13.678], [-5.817, -0.493, -13.727], [-3.529, 3.068, -12.57], [-10.593, 1.136, -12.349], [-7.35, 0.84, -12.305], [-1.417, 1.349, -12.24], [-4.693, 0.975, -12.216], [-12.594, -1.481, -12.224], [-9.273, 3.482, -12.216], [0.005, 3.308, -12.198], [-5.955, 3.13, -12.164], [-10.759, 0.926, -10.46], [-7.653, 0.849, -10.412], [-3.102, 3.522, -10.393], [-12.331, -1.72, -10.383], [-1.541, 0.931, -10.388], [-9.23, -1.77, -10.375], [-0.001, 3.595, -10.357], [-4.604, 0.831, -10.336], [-6.159, 3.495, -10.338], [-1.592, 4.454, -9.831], [-10.775, -0.852, -9.789], [-12.305, 1.816, -9.787], [-9.199, 1.763, -9.787], [-7.671, -0.911, -9.756], [-4.595, 4.388, -9.755], [-3.086, 1.792, -9.75], [-6.134, 1.727, -9.709], [-0.026, 1.811, -9.707], [-10.769, -0.872, -7.9], [-1.548, 4.45, -7.904], [-12.299, 1.791, -7.898], [-9.222, 1.77, -7.897], [-7.691, -0.898, -7.873], [-3.08, 1.77, -7.857], [-4.621, 4.424, -7.856], [-0.004, 1.79, -7.845], [-6.153, 1.756, -7.838], [-10.762, 2.672, -7.257], [-0.011, 0.002, -7.247], [-9.226, -0.002, -7.244], [-3.081, -0.005, -7.237], [-12.306, 0.014, -7.239], [-1.553, 2.678, -7.235], [-7.688, 2.656, -7.231], [-4.612, 2.656, -7.22], [-6.148, -0.018, -7.219], [-12.304, 0.006, -5.35], [-9.232, 0.0, -5.352], [-10.767, 2.669, -5.36], [-6.155, -0.007, -5.333], [-7.695, 2.662, -5.343], [-3.077, -0.003, -5.342], [-4.617, 2.659, -5.332], [-0.001, 0.0, -5.352], [-1.541, 2.669, -5.343], [-0.001, 1.779, -4.723], [-10.769, -0.886, -4.721], [-12.307, 1.781, -4.722], [-7.694, -0.891, -4.716], [-9.232, 1.776, -4.72], [-4.613, 4.437, -4.715], [-6.154, 1.772, -4.715], [-1.539, 4.442, -4.718], [-3.076, 1.774, -4.717], [0.0, 1.776, -2.831], [-10.768, -0.888, -2.831], [-12.307, 1.776, -2.831], [-7.692, -0.888, -2.831], [-9.23, 1.776, -2.831], [-4.615, 4.441, -2.831], [-6.153, 1.776, -2.831], [-1.538, 4.441, -2.831], [-3.077, 1.776, -2.831], [-1.538, 0.888, -2.204], [-12.307, -1.776, -2.204], [0.0, 3.553, -2.204], [-9.23, -1.776, -2.204], [-10.768, 0.888, -2.204], [-6.153, 3.553, -2.204], [-7.692, 0.888, -2.204], [-3.077, 3.553, -2.204], [-4.615, 0.888, -2.204], [-1.538, 0.888, -0.317], [-12.307, -1.776, -0.317], [0.0, 3.553, -0.317], [-9.23, -1.776, -0.317], [-10.768, 0.888, -0.317], [-6.153, 3.553, -0.317], [-7.692, 0.888, -0.317], [-3.077, 3.553, -0.317], [-4.615, 0.888, -0.317], [-12.307, 0.0, 0.314], [-9.23, 0.0, 0.314], [-10.768, 2.664, 0.314], [-6.153, 0.0, 0.314], [-7.692, 2.664, 0.314], [-3.077, 0.0, 0.314], [-4.615, 2.664, 0.314], [0.0, 0.0, 0.314], [-1.538, 2.664, 0.314], [-12.307, 0.0, 2.206], [-9.23, 0.0, 2.206], [-10.768, 2.664, 2.206], [-6.153, 0.0, 2.206], [-7.692, 2.664, 2.206], [-3.077, 0.0, 2.206], [-4.615, 2.664, 2.206], [0.0, 0.0, 2.206], [-1.538, 2.664, 2.206], [-1.538, 0.888, 2.831], [-12.307, -1.776, 2.831], [0.0, 3.553, 2.831], [-9.23, -1.776, 2.831], [-10.768, 0.888, 2.831], [-6.153, 3.553, 2.831], [-7.692, 0.888, 2.831], [-3.077, 3.553, 2.831], [-4.615, 0.888, 2.831], [-1.535, 0.886, 4.72], [-12.303, -1.776, 4.728], [0.007, 3.552, 4.724], [-9.234, -1.778, 4.724], [-10.768, 0.888, 4.729], [-6.158, 3.555, 4.718], [-7.698, 0.89, 4.725], [-3.073, 3.554, 4.716], [-4.616, 0.892, 4.72], [0.002, 1.775, 5.35], [-10.765, -0.887, 5.36], [-12.302, 1.779, 5.36], [-7.701, -0.888, 5.344], [-9.235, 1.778, 5.361], [-4.616, 4.44, 5.331], [-6.16, 1.78, 5.339], [-1.53, 4.438, 5.343], [-3.072, 1.778, 5.335], [-4.616, 4.434, 7.216], [-3.071, 1.775, 7.222], [-6.164, 1.783, 7.234], [-7.708, -0.884, 7.235], [-1.525, 4.435, 7.236], [-13.847, -0.89, 7.247], [-10.758, -0.882, 7.259], [-12.299, 1.782, 7.261], [-9.238, 1.784, 7.267], [-6.164, -0.008, 7.822], [-4.608, 2.653, 7.834], [-3.069, -0.006, 7.82], [-7.707, 2.68, 7.87], [-13.839, 2.666, 7.877], [-12.302, -0.006, 7.869], [-1.539, 2.661, 7.874], [-9.228, 0.012, 7.907], [-10.768, 2.683, 7.909], [-6.16, -0.01, 9.702], [-3.07, -0.013, 9.7], [-4.603, 2.656, 9.739], [-12.304, -0.012, 9.748], [-7.717, 2.708, 9.781], [0.002, 0.018, 9.796], [-1.55, 2.661, 9.797], [-9.21, 0.032, 9.83], [-10.773, 2.715, 9.852], [-6.175, 1.749, 10.272], [-4.618, -0.878, 10.317], [-1.563, 4.446, 10.395], [-3.047, 1.72, 10.415], [-12.291, 1.747, 10.397], [-9.255, 1.799, 10.495], [0.005, 1.805, 10.462], [-7.666, -0.826, 10.5], [-10.748, -0.818, 10.528], [-4.723, 2.139, 12.102], [-7.521, 2.525, 12.169], [-11.371, 0.697, 12.353], [-0.076, 4.614, 12.251], [-4.441, -0.639, 12.638], [-2.438, 0.643, 12.68], [-6.971, -0.106, 12.803], [0.084, 1.923, 12.828], [-9.883, -1.53, 12.922], [-9.244, 1.218, 13.98], [-2.54, 3.25, 13.594], [-6.94, 1.861, 14.049], [-13.531, 1.013, 14.079], [-12.063, 2.544, 14.206], [-5.339, 3.482, 14.429], [-4.888, 0.884, 14.483], [-9.743, -0.574, 14.811], [-11.909, -0.161, 14.955], [-2.592, 1.411, 14.758], [-7.931, 3.51, 15.115], [-0.852, 5.303, 14.934], [-7.241, 0.853, 15.881], [-0.734, 2.588, 15.676], [-5.488, -0.48, 16.049], [-13.042, -1.705, 15.942], [-3.282, 4.76, 16.023], [-10.343, 3.235, 16.143], [-3.285, 2.08, 16.593], [-9.88, 0.609, 16.711], [-5.831, 3.008, 17.108], [-12.631, 1.689, 16.887], [-8.586, 2.291, 16.992], [-1.953, 3.694, 17.174], [-8.093, -1.13, 17.884], [-1.102, 0.343, 17.656], [-5.34, 0.36, 17.934], [-12.278, -0.978, 17.796], [-4.94, 2.308, 18.865], [-11.865, 0.932, 18.706], [-7.665, 1.555, 18.834], [-0.707, 3.02, 18.646], [-10.372, 2.478, 18.758], [-3.471, 3.879, 18.784], [-10.028, -0.097, 19.523], [-3.116, 1.266, 19.367], [-7.799, -0.268, 19.834], [-0.731, 1.062, 19.547], [-5.976, 3.84, 20.07], [-12.87, 2.437, 19.98], [-5.526, 1.173, 20.687], [-12.543, -0.236, 20.475], [-3.883, -0.259, 20.632], [-10.905, -1.769, 20.454], [-1.617, 4.789, 20.7], [-8.531, 3.345, 20.79], [-1.261, 2.1, 21.294], [-8.051, 0.733, 21.828], [-3.761, 3.204, 21.633], [-10.717, 1.754, 21.601], [-6.775, 2.635, 21.854], [-13.833, 1.172, 21.635]]}, "structure_relaxed_in_r2scan": {"lattice_angstrom": [[0.0, 5.329, 0.0], [-13.845, -2.664, 0.0], [-4.859, -0.306, 39.096]], "species": ["Pd", "Pd", "Pd", "Pd", "B", "Pd", "Pd", "B", "Pd", "Pd", "B", "B", "Pd", "Si", "Pd", "Pd", "Pd", "Pd", "Pd", "Pd", "Pd", "Pd", "Si", "Si", "Si", "Si", "Si", "Si", "Si", "Si", "C", "C", "C", "C", "C", "C", "C", "C", "C", "Si", "Si", "Si", "Si", "Si", "Si", "Si", "Si", "Si", "C", "C", "C", "C", "C", "C", "C", "C", "C", "Si", "Si", "Si", "Si", "Si", "Si", "Si", "Si", "Si", "C", "C", "C", "C", "C", "C", "C", "C", "C", "Si", "Si", "Si", "Si", "Si", "Si", "Si", "Si", "Si", "C", "C", "C", "C", "C", "C", "C", "C", "C", "Si", "Si", "Si", "Si", "Si", "Si", "Si", "Si", "Si", "C", "C", "C", "C", "C", "C", "C", "C", "C", "Si", "Si", "Si", "Si", "Si", "Si", "Si", "Si", "Si", "C", "C", "C", "C", "C", "C", "C", "C", "C", "Si", "Si", "Si", "Si", "Si", "Si", "Si", "Si", "Si", "C", "C", "C", "C", "C", "C", "C", "C", "C", "Si", "Si", "Si", "Si", "Si", "Si", "Si", "Si", "Si", "C", "C", "C", "C", "C", "C", "C", "C", "C", "Si", "Si", "Si", "Si", "Si", "Si", "Si", "Si", "Si", "C", "C", "C", "C", "C", "C", "C", "C", "C", "Si", "Si", "Si", "Si", "Si", "Si", "Si", "Si", "Si", "Pd", "Pd", "Pd", "Pd", "Si", "Pd", "Pd", "Pd", "Pd", "Pd", "Pd", "B", "B", "Pd", "Pd", "Pd", "B", "Pd", "B", "Pd", "Pd", "Pd", "Pd", "B", "B", "Pd", "Pd", "Pd", "Pd", "Pd", "Pd", "B", "B", "Pd", "Pd", "Pd", "Pd", "B", "B", "Pd", "Pd", "Pd", "Pd", "Pd", "Pd", "B", "B", "Pd", "Pd", "Pd", "Pd", "B", "B", "Pd", "Pd", "Pd", "Pd", "Pd", "Pd", "B", "B"], "cartesian_positions_angstrom": [[-5.872, -0.784, -16.606], [-0.914, 4.772, -16.285], [-12.247, -1.753, -16.324], [-8.762, 3.46, -16.248], [-4.371, 0.328, -15.656], [-7.778, 0.926, -15.889], [-0.895, 2.12, -15.578], [-6.782, 2.82, -15.771], [-10.552, 1.353, -15.74], [-3.374, 3.792, -15.678], [-12.725, 1.671, -15.582], [-10.492, -0.752, -15.603], [-5.15, 2.046, -14.763], [-1.773, 3.648, -14.029], [-12.217, 0.172, -13.938], [-2.87, 0.588, -13.878], [-13.813, 2.492, -13.732], [-10.91, -2.321, -13.648], [-7.69, 2.715, -13.709], [-9.145, 0.007, -13.691], [-5.769, -0.401, -13.722], [-3.494, 3.138, -12.524], [-10.693, 1.053, -12.336], [-7.369, 0.851, -12.302], [-1.374, 1.279, -12.216], [-4.67, 1.046, -12.216], [-12.575, -1.532, -12.213], [-9.198, 3.584, -12.214], [-0.052, 3.262, -12.209], [-5.948, 3.196, -12.177], [-10.76, 0.928, -10.45], [-7.645, 0.86, -10.405], [-3.092, 3.529, -10.359], [-12.33, -1.72, -10.369], [-1.534, 0.913, -10.369], [-9.224, -1.768, -10.376], [0.001, 3.579, -10.364], [-4.598, 0.843, -10.341], [-6.153, 3.505, -10.337], [-1.583, 4.446, -9.808], [-10.77, -0.856, -9.783], [-12.314, 1.813, -9.786], [-9.195, 1.766, -9.787], [-7.664, -0.902, -9.755], [-4.591, 4.401, -9.757], [-3.079, 1.788, -9.752], [-6.125, 1.739, -9.709], [-0.023, 1.806, -9.698], [-10.768, -0.872, -7.892], [-1.538, 4.448, -7.886], [-12.301, 1.79, -7.892], [-9.22, 1.773, -7.894], [-7.687, -0.893, -7.866], [-3.075, 1.766, -7.851], [-4.617, 4.428, -7.851], [-0.002, 1.789, -7.838], [-6.149, 1.76, -7.837], [-10.762, 2.672, -7.26], [-0.007, 0.002, -7.244], [-9.223, -0.0, -7.248], [-3.077, -0.007, -7.237], [-12.305, 0.015, -7.24], [-1.55, 2.677, -7.233], [-7.684, 2.66, -7.238], [-4.607, 2.657, -7.224], [-6.144, -0.015, -7.223], [-12.302, 0.007, -5.347], [-9.229, 0.003, -5.352], [-10.766, 2.67, -5.359], [-6.155, -0.006, -5.333], [-7.694, 2.664, -5.345], [-3.076, -0.004, -5.338], [-4.615, 2.659, -5.332], [0.002, 0.001, -5.347], [-1.54, 2.668, -5.338], [-0.0, 1.779, -4.724], [-10.766, -0.884, -4.724], [-12.306, 1.782, -4.723], [-7.692, -0.889, -4.718], [-9.231, 1.778, -4.723], [-4.614, 4.436, -4.716], [-6.154, 1.772, -4.717], [-1.539, 4.442, -4.718], [-3.076, 1.773, -4.717], [0.0, 1.776, -2.831], [-10.768, -0.888, -2.831], [-12.307, 1.776, -2.831], [-7.692, -0.888, -2.831], [-9.23, 1.776, -2.831], [-4.615, 4.441, -2.831], [-6.153, 1.776, -2.831], [-1.538, 4.441, -2.831], [-3.077, 1.776, -2.831], [-1.538, 0.888, -2.204], [-12.307, -1.776, -2.204], [0.0, 3.553, -2.204], [-9.23, -1.776, -2.204], [-10.768, 0.888, -2.204], [-6.153, 3.553, -2.204], [-7.692, 0.888, -2.204], [-3.077, 3.553, -2.204], [-4.615, 0.888, -2.204], [-1.538, 0.888, -0.317], [-12.307, -1.776, -0.317], [0.0, 3.553, -0.317], [-9.23, -1.776, -0.317], [-10.768, 0.888, -0.317], [-6.153, 3.553, -0.317], [-7.692, 0.888, -0.317], [-3.077, 3.553, -0.317], [-4.615, 0.888, -0.317], [-12.307, 0.0, 0.314], [-9.23, 0.0, 0.314], [-10.768, 2.664, 0.314], [-6.153, 0.0, 0.314], [-7.692, 2.664, 0.314], [-3.077, 0.0, 0.314], [-4.615, 2.664, 0.314], [0.0, 0.0, 0.314], [-1.538, 2.664, 0.314], [-12.307, 0.0, 2.206], [-9.23, 0.0, 2.206], [-10.768, 2.664, 2.206], [-6.153, 0.0, 2.206], [-7.692, 2.664, 2.206], [-3.077, 0.0, 2.206], [-4.615, 2.664, 2.206], [0.0, 0.0, 2.206], [-1.538, 2.664, 2.206], [-1.538, 0.888, 2.831], [-12.307, -1.776, 2.831], [0.0, 3.553, 2.831], [-9.23, -1.776, 2.831], [-10.768, 0.888, 2.831], [-6.153, 3.553, 2.831], [-7.692, 0.888, 2.831], [-3.077, 3.553, 2.831], [-4.615, 0.888, 2.831], [-1.535, 0.886, 4.717], [-12.304, -1.775, 4.726], [0.006, 3.553, 4.721], [-9.233, -1.778, 4.719], [-10.77, 0.89, 4.726], [-6.158, 3.554, 4.715], [-7.697, 0.891, 4.722], [-3.071, 3.553, 4.714], [-4.617, 0.89, 4.719], [0.001, 1.776, 5.353], [-10.764, -0.886, 5.36], [-12.304, 1.78, 5.363], [-7.701, -0.888, 5.345], [-9.236, 1.779, 5.361], [-4.614, 4.436, 5.332], [-6.16, 1.78, 5.343], [-1.528, 4.439, 5.347], [-3.072, 1.777, 5.337], [-4.613, 4.43, 7.215], [-3.071, 1.774, 7.219], [-6.163, 1.781, 7.234], [-7.704, -0.885, 7.23], [-1.525, 4.435, 7.233], [-13.844, -0.89, 7.243], [-10.756, -0.88, 7.25], [-12.299, 1.782, 7.258], [-9.235, 1.786, 7.26], [-6.161, -0.012, 7.827], [-4.608, 2.649, 7.84], [-3.066, -0.005, 7.828], [-7.707, 2.681, 7.876], [-13.839, 2.668, 7.885], [-12.298, -0.006, 7.875], [-1.537, 2.66, 7.883], [-9.226, 0.015, 7.912], [-10.766, 2.685, 7.91], [-6.159, -0.006, 9.7], [-3.069, -0.006, 9.696], [-4.602, 2.666, 9.749], [-12.302, -0.016, 9.749], [-7.722, 2.707, 9.78], [0.001, 0.029, 9.796], [-1.546, 2.668, 9.79], [-9.21, 0.032, 9.819], [-10.774, 2.708, 9.833], [-6.184, 1.753, 10.267], [-4.612, -0.858, 10.313], [-1.568, 4.448, 10.407], [-3.034, 1.726, 10.425], [-12.296, 1.752, 10.394], [-9.267, 1.793, 10.52], [0.008, 1.815, 10.492], [-7.672, -0.822, 10.504], [-10.743, -0.834, 10.518], [-4.74, 2.126, 12.093], [-7.528, 2.531, 12.179], [-11.396, 0.705, 12.332], [-0.081, 4.624, 12.259], [-4.431, -0.652, 12.641], [-2.444, 0.646, 12.712], [-6.977, -0.099, 12.822], [0.093, 1.934, 12.868], [-9.904, -1.553, 12.899], [-9.267, 1.176, 13.921], [-2.545, 3.244, 13.566], [-6.957, 1.834, 14.03], [-13.544, 1.017, 14.072], [-12.063, 2.541, 14.22], [-5.352, 3.469, 14.429], [-4.856, 0.883, 14.462], [-9.736, -0.591, 14.805], [-11.903, -0.166, 14.932], [-2.578, 1.406, 14.788], [-7.947, 3.508, 15.089], [-0.853, 5.313, 14.935], [-7.246, 0.858, 15.852], [-0.74, 2.597, 15.674], [-5.524, -0.471, 16.025], [-13.037, -1.707, 15.928], [-3.297, 4.73, 16.014], [-10.343, 3.248, 16.153], [-3.273, 2.059, 16.63], [-9.896, 0.621, 16.678], [-5.827, 3.023, 17.103], [-12.652, 1.67, 16.872], [-8.596, 2.304, 16.985], [-1.954, 3.687, 17.168], [-8.071, -1.112, 17.868], [-1.134, 0.332, 17.677], [-5.339, 0.38, 17.912], [-12.3, -1.013, 17.786], [-4.94, 2.324, 18.858], [-11.857, 0.906, 18.674], [-7.67, 1.554, 18.816], [-0.706, 3.008, 18.642], [-10.36, 2.463, 18.75], [-3.478, 3.915, 18.784], [-10.056, -0.131, 19.451], [-3.119, 1.311, 19.38], [-7.814, -0.261, 19.829], [-0.646, 1.071, 19.558], [-5.994, 3.863, 20.062], [-12.843, 2.387, 19.961], [-5.532, 1.197, 20.67], [-12.548, -0.284, 20.474], [-3.86, -0.216, 20.643], [-10.904, -1.791, 20.459], [-1.609, 4.8, 20.664], [-8.552, 3.341, 20.76], [-1.266, 2.113, 21.288], [-8.05, 0.757, 21.825], [-3.767, 3.205, 21.598], [-10.683, 1.7, 21.588], [-6.803, 2.643, 21.842], [-13.834, 1.197, 21.634]]}}], "notes_on_the_results": {"notes": ["in all of its cells the two crystals have mixed, so the interface isn't abrupt: the barrier there is that of the mixed layer found, and not of the contact's own crystal and face, and the interface energy includes the heat of that reaction, as far as this thin cell and short search let it go", "the search could add or remove atoms at the chemical potentials given, as if from a reservoir, and the interface energy includes what that gained; had the two crystals been their only source, with pure elements left over, the same cells would give 1.90 J/m², or less if those elements reacted in turn"]}, "run_times": ["structure search with the learned potential PET-MAD, 2 runs (223 to 253 atoms): 1,450 to 1,890 s each on 16 vCPUs (AMD EPYC).", "r²SCAN relaxation in our DFT code, 2 runs (223 to 253 atoms): 423 to 600 s each on 16 vCPUs (AMD EPYC).", "r²SCAN single point in our DFT code (223 atoms): 1,248 s on 16 vCPUs (AMD EPYC).", "r²SCAN single point in our DFT code (253 atoms): 272 s on 16 vCPUs (AMD EPYC)."]}